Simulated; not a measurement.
{"step": "MoBr3* → MoBr2* + Br*", "face": "tetragonal MoSi₂(110)", "about": "Part of a network of reactions for the thermal atomic layer deposition of MoSi2 on itself. The slab was cut from the crystal at rev-vdW-DF2's lattice (a = 3.215, c = 7.867 Å), and is 6.8 Å thick, with its lowest 50% of atoms held and Mo and Si outermost. In rev-vdW-DF2 its surface energy is 8% above that of the lowest face that was tried, (112), at chemical potentials midway between those of the film's equilibria with its two neighbouring solids. In rev-vdW-DF2's tests of this slab with Cl, CO and an adatom, a finer k-mesh than the energies' moved an energy of adsorption by up to 0.005 eV (0.2%), a wider cell (where the site was the same) by 0.007 eV (0.3%), and more held layers by 0.04 eV (2.1%), where the percentages are of those energies' mean size. The film is taken to be this form of the crystal, though it may grow in another, or be amorphous.", "method": "Plane-wave PAW DFT in our DFT code. rev-vdW-DF2 made the structures and vibrations, from starts that learned potentials proposed, and r²SCAN+rVV10, optB88-vdW and RPBE are single points on those structures. optB88-vdW is close kin to rev-vdW-DF2, so their agreement shows little, and RPBE has no dispersion, so it binds large fragments too weakly. A star marks what is adsorbed. Each fragment is alone in its cell on a clean face, where a film that grows is crowded and rough. Energies are electronic, with no zero-point energy unless they say so. The slab is Mo28Si56, with its lowest 42 atoms held, in a cell of 1.25 nm² by 22.5 Å, with a dipole correction. Its k-mesh is 2×2 shifted for structures and 3×3 for energies, which are extrapolated from a Gaussian smearing of 0.2 eV. Each energy had a search for lower electronic states. rev-vdW-DF2's also tested for a magnet, and the other methods have spin only where it found one. Wavenumbers are with the slab held still, so by the reduced mass the stretch of a bond to one of its atoms is too low, by up to about half where that atom is much the lighter. Reactants and products are each at their lowest found, and apart, from runs that aren't among those timed here. Atoms count as bonded within 1.22 times the sum of their covalent radii plus 0.1 Å, and hollows of different stacking aren't told apart.", "search": "The learned potential PET-MAD began 18 scans and 40 guesses with the bonds half made, and refined the lowest. Another learned potential climbed from 32 copies of the lowest tops. DFT tried 3 of the lowest paths, and a lower one may exist. Moves between sites and conformers are taken to be faster than the step. One calculator jumped between all these structures, which is the likely cause of any warning on its trajectory's energy.", "known_errors": ["Against 15 barriers of small molecules on Ru, Rh, Ir and NiAl, derived from measurements (three are those of functionals that match molecular beams, one of them RPBE), the mean absolute error was 0.41 eV (46% of the mean size) in rev-vdW-DF2, 0.50 (55%) in r²SCAN+rVV10, 0.35 (39%) in optB88-vdW and 0.16 (18%) in RPBE. On average rev-vdW-DF2 put the 7 from the gas 0.56 eV (77%) too low, the 5 splittings on the surface 0.29 eV (31%) too low and the 3 recombinations 0.28 eV (22%) too high. In rev-vdW-DF2, 29 differences between them of over 0.2 eV (0.87 on average) were 58% off, and 86% had the right sign. So rev-vdW-DF2 missed our pass mark (0.2 eV and 25%, with differences under 50% off and 85% right in sign). RPBE met it. Trends between faces are barely tested. No measured case had a halogen, a precursor or a large ligand, or was on Mo or a silicide.", "In all 26 whole reactions that were checked against tabulated enthalpies (of metal halides, carbonyls and RuO₄), all four methods put the way from the gaseous precursor to the film too far uphill, by a mean 1.6 to 1.9 eV a molecule (47% to 57% of the mean size). Their spread doesn't show this error, and how it's shared among the steps is unknown.", "A random 162 steps were searched again on PET-MAD alone, about three times as hard and from another seed. In rev-vdW-DF2 its top was over 0.1 eV lower (about 14% of a typical barrier) in 24, and that much higher in 11. Only 10 of the lower ones were converged saddles that lead to the products, and those were at most 0.5 eV lower.", "As a test of the program alone, VASP made r²SCAN+rVV10 single points on the same structures for 1099 steps of smaller fragments without spin. Its barriers differed from our DFT code's by a mean 0.004 eV (0.6% of their mean size), and by at most 0.03."], "outcome": "On the lowest proposed path DFT found no saddle, and its products relaxed straight back to the reactants. The path may rise further, so the barrier is a lower bound for it. The top is no stationary point: DFT relaxed it with its reacting coordinates held where PET-MAD's path was highest, and with springs on any other bond within the adsorbate that was about to part.", "top_above_the_reactants_eV": {"r²SCAN+rVV10": -0.2, "optB88-vdW": 0.06, "RPBE": 0.04}, "reaction_energy_eV": {"rev-vdW-DF2": 0.1, "r²SCAN+rVV10": 0.09, "optB88-vdW": 0.08, "RPBE": 0.04, "range": "0.06 eV, of values near zero (0.02 eV without RPBE)", "signs": "agree"}, "rates": {"about": "By transition-state theory, at kT/h over the highest in free energy of the top and the two sides, with no tunnelling, diffusion or count of equivalent paths. Where two fragments meet, a constant is per site, and is to be multiplied by both coverages. The adsorbate's atoms vibrate harmonically on a rigid slab, with imaginary modes and those under 50 cm⁻¹ raised to that, which understates the entropy of what is loosely bound.", "°C": [200, 300, 400], "forward": {"rev-vdW-DF2_zero_point_change_to_the_top_eV": -0.01, "rev-vdW-DF2_prefactor_over_the_top_at_300_°C_per_s": "1.9e+12", "log10_rate_constant_per_s": {"rev-vdW-DF2": [11.7, 11.8, 11.9], "r²SCAN+rVV10": [12.2, 12.5, 12.7], "optB88-vdW": [11.7, 11.8, 11.9], "RPBE": [11.9, 12.0, 12.1], "range": [0.5, 0.7, 0.8], "range_without_RPBE": [0.5, 0.7, 0.8]}}, "backward": {"rev-vdW-DF2_zero_point_change_to_the_top_eV": -0.01, "rev-vdW-DF2_prefactor_over_the_top_at_300_°C_per_s": "1.4e+12", "log10_rate_constant_per_s": {"rev-vdW-DF2": [12.5, 12.5, 12.4], "r²SCAN+rVV10": [13.0, 13.1, 13.1], "optB88-vdW": [12.4, 12.3, 12.3], "RPBE": [12.1, 12.2, 12.2], "range": [0.9, 0.9, 0.9], "range_without_RPBE": [0.6, 0.8, 0.8]}}}, "in_rev-vdW-DF2": {"apart": {"MoBr3*": "Mo to 3 Mo and 4 Si; Br to 1 Mo (×3)", "MoBr2*": "Mo to 2 Mo and 2 Si; Br to 1 Mo (×2)", "Br*": "Br to 1 Mo"}, "along_the_path": {"before": {"eV_against_the_top_on_the_structures_mesh": -0.01, "parting_Mo1–Br4_Å": 2.78, "bonded": "Mo to 2 Mo and 2 Si; Br to 1 Mo (×3)"}, "top": {"eV_against_the_top_on_the_structures_mesh": 0.0, "parting_Mo1–Br4_Å": 2.87, "bonded": "Mo to 2 Mo and 2 Si; Br to 1 Mo (×3)"}}, "at_the_top": {"bonds_to_the_slab_Å": {"Mo1–Si(s)": [2.38, 2.44], "Mo1–Mo(s)": [3.0, 3.04], "Br2–Mo(s)": [2.68], "Br3–Mo(s)": [2.67], "Br4–Mo(s)": [2.75]}, "own_bonds_Å": {"Mo1–Br2": 2.53, "Mo1–Br3": 2.53, "Mo1–Br4": 2.87}, "bader_charge_e": -0.82, "bader_charges_e": {"Mo1": 0.65, "Br2": -0.49, "Br3": -0.49, "Br4": -0.49}, "work_function_eV": {"clean": 4.45, "with_it": 4.76}, "d_band_centre_of_the_bonded_atoms_when_clean_eV": -0.11, "moment_of_the_cell_μB": 1.6, "largest_move_of_a_slab_atom_Å": 0.22, "wavenumbers_cm-1": "40 44 53 64 69 110 116 121 139 162 210 255", "structure_Å": "Mo1 0.00 0.00 1.94; Br2 2.03 -1.33 2.66; Br3 -1.68 1.76 2.65; Br4 -1.81 -2.15 2.52; Si(s) -0.77 -0.94 -0.11; Si(s) 1.07 1.29 0.17; Mo(s) -1.63 1.67 -0.02; Mo(s) 1.82 -1.36 -0.02; Mo(s) -2.47 -2.82 -0.07"}}, "notes": ["Another path has a saddle in rev-vdW-DF2, at +0.81 eV from this top.", "In rev-vdW-DF2, r²SCAN+rVV10 the top lies below the reactants or the products, so the barrier is only the rise to the higher of those."], "run_times": ["a search for a fragment's poses with the learned potential PET-MAD (88 atoms): 368 s on 16 vCPUs (AMD EPYC).", "a search for a step's saddles with the learned potential PET-MAD (88 atoms): 731 s on 16 vCPUs (AMD EPYC).", "rev-vdW-DF2 search for a saddle and its ends in our DFT code, with the learned potential PET-MAD choosing the steps, 2 runs (88 atoms): 2,016 to 2,274 s each on 16 vCPUs (AMD EPYC, Intel Xeon).", "rev-vdW-DF2 relaxation of a slab in our DFT code (84 atoms): 23 s on 16 vCPUs (AMD EPYC).", "rev-vdW-DF2 single point on a slab in our DFT code, with a search for lower electronic states, 3 runs (84 to 88 atoms): 35 to 324 s each on 16 vCPUs (AMD EPYC, Intel Xeon).", "r²SCAN+rVV10 single point on a slab in our DFT code, with a search for lower electronic states, 2 runs (84 to 88 atoms): 251 to 350 s each on 16 vCPUs (Intel Xeon).", "optB88-vdW single point on a slab in our DFT code, with a search for lower electronic states, 2 runs (84 to 88 atoms): 63 to 191 s each on 16 vCPUs (AMD EPYC, Intel Xeon).", "RPBE single point on a slab in our DFT code, with a search for lower electronic states, 2 runs (84 to 88 atoms): 101 to 156 s each on 16 vCPUs (AMD EPYC, Intel Xeon).", "searches for saddles and their ends with a learned potential, and not DFT (88 atoms): 30 s on one shared H100.", "rev-vdW-DF2 force constants of an adsorbate by finite differences in our DFT code (88 atoms): 336 s on 16 vCPUs (AMD EPYC)."]}